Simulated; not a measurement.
{"formula": "Ba2MgThSe5", "space_group": "Cmc2_1", "property": "orbital make-up of the electronic states", "method": {"name": "r²SCAN+rVV10, with Löwdin's projections of the states", "program": "our DFT code", "known_error": "In our tests on 61 crystals, our DFT code and VASP agreed within 0.05 eV on a centre and 1 point on a share nine times in ten, but another choice of orbitals often changes a share by 10 to 60% of itself, and typically moves a centre by 0.1 eV, or by 0.3 for an early metal's d and 0.7 for a metal's p."}, "notes": ["Our DFT code projects the states on free atoms' orbitals, made orthogonal by Löwdin's method, and our own script averages over energy, so counts and shares are approximate.", "A shell's centre is the mean energy of the middle 80% of its filled states, over all its element's atoms, and its marks are the means around their 10% and 90% points. Its count includes its share of the bonds, so a formally empty shell has one too.", "Energies are from the valence-band top, and states are counted down to −12 eV, or −17 for Ba 5p, Th 6d and Se 4p. A shell may have gaps between its marks, so its centre is a mean and needn't be a level. Weight in a distant band can pull a mark far out, and the centre too.", "The shares of the highest filled and the lowest empty state are means over any states that are degenerate with them. Those within 0.3 eV can differ, since a flatter band nearby can outweigh that state.", "In reality the 5f states of Th are much changed by spin–orbit coupling and by correlation, which are left out, so their figures are only a rough guide.", "The rest of the states lies in shells that aren't named, such as most elements' outer s, or in no orbital, as between the atoms. Most metals' empty p shells aren't projected on, so their neighbours' counts and shares take in part of that weight.", "The empty d shell of Ba is projected on for the shares, and not for the counts.", "The d shells of Ba and Th are wide enough to take in part of the neighbours' states, so their weight in the filled states can be too high.", "The f shell of Th is empty in the free atom, so its count is mixed in from other states, and its weight in the filled states depends much on the projection.", "r²SCAN puts the empty f levels of Th too low, so their share of the lowest empty states can be too high.", "These states are calculated without spin–orbit coupling, which would split Ba 5p, Se 4p, Th 5f and Th 6d.", "The remaining notes are on the crystal's structure and ground state.", "The gap in r²SCAN+rVV10 is typically 20 to 30% too narrow, by our tests."], "caution": "The crystal's structure or ground state is in some doubt; see the notes after the results.", "values": {"filled_shells": {"Ba 5p": {"electrons_per_atom": 6.0, "centre_eV": -12.06, "lower_mark_eV": -12.6, "upper_mark_eV": -11.0}, "Th 6d": {"electrons_per_atom": 2.3, "centre_eV": null, "lower_mark_eV": null, "upper_mark_eV": -1.1}, "Th 5f": {"electrons_per_atom": 0.6, "centre_eV": -1.07, "lower_mark_eV": -3.5, "upper_mark_eV": -0.3}, "Se 4p": {"electrons_per_atom": 5.1, "centre_eV": -1.44, "lower_mark_eV": -2.8, "upper_mark_eV": -0.4}}, "shares_within_0.3_eV_of_the_valence_band_top_percent": {"Se 4p": 87, "Ba 5d": 6, "Th 5f": 3, "Th 6d": 2, "the rest": 3}, "shares_within_0.3_eV_of_the_conduction_band_bottom_percent": {"Th 6d": 54, "Ba 5d": 23, "Se 4p": 9, "Th 5f": 4, "the rest": 10}, "shares_of_the_highest_filled_state_percent": {"Se 4p": 89, "Th 5f": 4, "Ba 5d": 3, "Th 6d": 1, "the rest": 2}, "shares_of_the_lowest_empty_state_percent": {"Th 6d": 53, "Ba 5d": 30, "Se 4p": 7, "Th 5f": 1, "the rest": 10}}, "structure": {"cell": {"a": 4.381, "b": 18.403, "c": 13.399}, "sites": [["Ba", "4a", 0, 0.1077, 0], ["Ba", "4a", 0, 0.1266, 0.3884], ["Mg", "4a", 0, 0.4862, 0.2267], ["Th", "4a", 0, 0.2093, 0.6837], ["Se", "4a", 0, 0.0538, 0.6422], ["Se", "4a", 0, 0.2858, 0.0394], ["Se", "4a", 0, 0.3059, 0.3259], ["Se", "4a", 0, 0.3664, 0.69], ["Se", "4a", 0, 0.4978, 0.9129]], "relaxed_in": "r²SCAN+rVV10", "starting_structure": "a calculated one from the Alexandria database"}, "ground_state": {"method": "r²SCAN+rVV10", "program": "our DFT code", "energy_above_hull_meV_per_atom": 20, "magnetic_order": "none"}, "notes_on_the_results": {"notes": ["Part of Th 6d lies far down, among the s bands, which pull its lower mark down to −11.6 eV, and can pull its centre too, which comes out at −3.12 eV, so neither is given as a value.", "The highest energy at which Ba 5p holds most of the states is −11.80 eV, with no empty range between that and the next filled states.", "The remaining notes are on the crystal's structure and ground state.", "The crystal's relaxation moved far from the starting structure."]}, "run_times": {"this_property": ["Our DFT code, r²SCAN+rVV10 single point with density of states, 2 runs (18 atoms, 108 k-points, 845-point k-mesh for the density of states): 5.2 to 5.7 min each on 16 vCPUs (Intel Xeon).", "Of these, the runs added for the analysis of the shells (methods run: r²SCAN+rVV10) used 84 vCPU-minutes.", "Of these, the runs added for the analysis of the band edges (methods run: r²SCAN+rVV10) used 90 vCPU-minutes.", "A calculation may also rest on runs that weren't added for it."]}}